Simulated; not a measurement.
{"formula": "BaTi2(P2O7)2", "space_group": "C2/c", "property": "infrared spectrum", "method": {"name": "r²SCAN+U (U = 1.4 eV on Ti), from the harmonic vibrations at Γ and the Born charges, with those charges from Berry phases, and with the electronic permittivity in HSE06", "program": "dft", "known_error": "In our tests of r²SCAN on 200 measured infrared and Raman lines of 41 crystals, half of the frequencies were within 1.6% and nine in ten within 7%, soft ones worst, but no intensity was compared with a measurement; none of those tests was on a magnet."}, "notes": ["In our tests HSE06's electronic permittivity was 5% below the measured one in MnO, and 7 to 25% below PBEsol+U's in four oxides.", "By symmetry, the optical modes are 28Ag + 29Bg, seen in Raman spectra alone; and 33Au + 33Bu, seen in infrared spectra alone.", "Only a few kinds of bond are examined in naming a mode's motion, so it may also stretch others.", "The lines are at their harmonic, transverse frequencies. Stability away from Γ wasn't calculated. Intensities are areas, averaged over directions and for a mole of the formula as it's written. A relative one has the largest as 100, and is null where symmetry forbids the line. Brackets give the direction of the field that is absorbed. Only the main shares of the kinetic energy are given.", "The remaining notes are on the crystal's structure and ground state.", "r²SCAN+U can choose the wrong magnetic order, or give one to a crystal that really has none.", "A U can give moments to a compound with one d electron that really has none, as it does the metal SrVO₃, and VO₂, whose ions really pair."], "caution": "The crystal's structure or ground state is in some doubt; see the notes after the results.", "values": {"infrared_active_lines": 66, "strongest_line_cm-1": 1093, "its_intensity_km_per_mol": 3382, "total_intensity_km_per_mol": 19033, "highest_polar_longitudinal_frequency_cm-1": 1241, "lines": [{"frequency_cm-1": 36, "symmetry": "Bu (⊥ b)", "relative_intensity": 1, "raman_active": false, "kinetic_energy": "Ba 79%"}, {"frequency_cm-1": 45, "symmetry": "Au (∥ b)", "relative_intensity": 0, "raman_active": false, "kinetic_energy": "Ba 93%"}, {"frequency_cm-1": 75, "symmetry": "Bu (⊥ b)", "relative_intensity": 0, "raman_active": false, "kinetic_energy": "Ba 80%"}, {"frequency_cm-1": 78, "symmetry": "Bg", "relative_intensity": null, "raman_active": true, "kinetic_energy": "O 76%, P 21%"}, {"frequency_cm-1": 80, "symmetry": "Au (∥ b)", "relative_intensity": 0, "raman_active": false, "kinetic_energy": "Ba 60%, O 26%"}, {"frequency_cm-1": 87, "symmetry": "Au (∥ b)", "relative_intensity": 2, "raman_active": false, "kinetic_energy": "Ba 75%"}, {"frequency_cm-1": 92, "symmetry": "Ag", "relative_intensity": null, "raman_active": true, "kinetic_energy": "O 93%"}, {"frequency_cm-1": 97, "symmetry": "Bu (⊥ b)", "relative_intensity": 0, "raman_active": false, "kinetic_energy": "O 60%, P 18%"}, {"frequency_cm-1": 105, "symmetry": "Bg", "relative_intensity": null, "raman_active": true, "kinetic_energy": "O 70%, P 20%", "motion": "turns P₂O₇ groups"}, {"frequency_cm-1": 110, "symmetry": "Au (∥ b)", "relative_intensity": 0, "raman_active": false, "kinetic_energy": "O 75%"}, {"frequency_cm-1": 112, "symmetry": "Bu (⊥ b)", "relative_intensity": 1, "raman_active": false, "kinetic_energy": "O 41%, Ba 39%"}, {"frequency_cm-1": 112, "symmetry": "Ag", "relative_intensity": null, "raman_active": true, "kinetic_energy": "O 78%, P 19%"}, {"frequency_cm-1": 130, "symmetry": "Bu (⊥ b)", "relative_intensity": 0, "raman_active": false, "kinetic_energy": "O 66%, Ba 17%"}, {"frequency_cm-1": 134, "symmetry": "Bg", "relative_intensity": null, "raman_active": true, "kinetic_energy": "O 86%"}, {"frequency_cm-1": 136, "symmetry": "Ag", "relative_intensity": null, "raman_active": true, "kinetic_energy": "O 52%, P 29%, Ti 19%"}, {"frequency_cm-1": 136, "symmetry": "Au (∥ b)", "relative_intensity": 0, "raman_active": false, "kinetic_energy": "O 45%, Ba 35%"}, {"frequency_cm-1": 141, "symmetry": "Bu (⊥ b)", "relative_intensity": 0, "raman_active": false, "kinetic_energy": "O 70%"}, {"frequency_cm-1": 144, "symmetry": "Bg", "relative_intensity": null, "raman_active": true, "kinetic_energy": "O 82%"}, {"frequency_cm-1": 147, "symmetry": "Ag", "relative_intensity": null, "raman_active": true, "kinetic_energy": "O 86%", "motion": "bends P₂O₇ groups"}, {"frequency_cm-1": 158, "symmetry": "Bu (⊥ b)", "relative_intensity": 0, "raman_active": false, "kinetic_energy": "O 65%, P 21%"}, {"frequency_cm-1": 160, "symmetry": "Au (∥ b)", "relative_intensity": 0, "raman_active": false, "kinetic_energy": "O 73%"}, {"frequency_cm-1": 171, "symmetry": "Bg", "relative_intensity": null, "raman_active": true, "kinetic_energy": "O 59%, P 29%", "motion": "shifts P₂O₇ groups"}, {"frequency_cm-1": 177, "symmetry": "Ag", "relative_intensity": null, "raman_active": true, "kinetic_energy": "O 79%, P 21%"}, {"frequency_cm-1": 178, "symmetry": "Au (∥ b)", "relative_intensity": 0, "raman_active": false, "kinetic_energy": "O 79%"}, {"frequency_cm-1": 188, "symmetry": "Bg", "relative_intensity": null, "raman_active": true, "kinetic_energy": "O 69%, P 16%, Ti 15%"}, {"frequency_cm-1": 198, "symmetry": "Bu (⊥ b)", "relative_intensity": 2, "raman_active": false, "kinetic_energy": "O 70%"}, {"frequency_cm-1": 198, "symmetry": "Ag", "relative_intensity": null, "raman_active": true, "kinetic_energy": "O 81%"}, {"frequency_cm-1": 202, "symmetry": "Bu (⊥ b)", "relative_intensity": 0, "raman_active": false, "kinetic_energy": "O 81%"}, {"frequency_cm-1": 203, "symmetry": "Bg", "relative_intensity": null, "raman_active": true, "kinetic_energy": "O 81%, P 17%"}, {"frequency_cm-1": 204, "symmetry": "Au (∥ b)", "relative_intensity": 0, "raman_active": false, "kinetic_energy": "O 74%, P 22%"}, {"frequency_cm-1": 213, "symmetry": "Ag", "relative_intensity": null, "raman_active": true, "kinetic_energy": "O 69%, P 21%"}, {"frequency_cm-1": 217, "symmetry": "Bg", "relative_intensity": null, "raman_active": true, "kinetic_energy": "O 86%"}, {"frequency_cm-1": 218, "symmetry": "Au (∥ b)", "relative_intensity": 0, "raman_active": false, "kinetic_energy": "O 64%, P 26%"}, {"frequency_cm-1": 231, "symmetry": "Bu (⊥ b)", "relative_intensity": 2, "raman_active": false, "kinetic_energy": "O 69%, Ti 25%"}, {"frequency_cm-1": 239, "symmetry": "Au (∥ b)", "relative_intensity": 0, "raman_active": false, "kinetic_energy": "O 73%, Ti 24%"}, {"frequency_cm-1": 246, "symmetry": "Au (∥ b)", "relative_intensity": 0, "raman_active": false, "kinetic_energy": "O 50%, Ti 45%"}, {"frequency_cm-1": 248, "symmetry": "Bu (⊥ b)", "relative_intensity": 4, "raman_active": false, "kinetic_energy": "O 50%, Ti 45%"}, {"frequency_cm-1": 250, "symmetry": "Ag", "relative_intensity": null, "raman_active": true, "kinetic_energy": "O 77%, P 19%"}, {"frequency_cm-1": 255, "symmetry": "Bg", "relative_intensity": null, "raman_active": true, "kinetic_energy": "O 81%"}, {"frequency_cm-1": 256, "symmetry": "Au (∥ b)", "relative_intensity": 0, "raman_active": false, "kinetic_energy": "O 63%, Ti 26%", "motion": "bends P₂O₇ groups"}, {"frequency_cm-1": 269, "symmetry": "Bu (⊥ b)", "relative_intensity": 0, "raman_active": false, "kinetic_energy": "O 49%, Ti 49%"}, {"frequency_cm-1": 271, "symmetry": "Ag", "relative_intensity": null, "raman_active": true, "kinetic_energy": "O 76%"}, {"frequency_cm-1": 272, "symmetry": "Au (∥ b)", "relative_intensity": 2, "raman_active": false, "kinetic_energy": "Ti 48%, O 45%"}, {"frequency_cm-1": 291, "symmetry": "Bu (⊥ b)", "relative_intensity": 11, "raman_active": false, "kinetic_energy": "Ti 61%, O 35%"}, {"frequency_cm-1": 297, "symmetry": "Bg", "relative_intensity": null, "raman_active": true, "kinetic_energy": "O 52%, Ti 41%"}, {"frequency_cm-1": 299, "symmetry": "Ag", "relative_intensity": null, "raman_active": true, "kinetic_energy": "O 63%, Ti 31%"}, {"frequency_cm-1": 301, "symmetry": "Bu (⊥ b)", "relative_intensity": 13, "raman_active": false, "kinetic_energy": "O 57%, Ti 35%"}, {"frequency_cm-1": 307, "symmetry": "Bg", "relative_intensity": null, "raman_active": true, "kinetic_energy": "O 54%, Ti 36%"}, {"frequency_cm-1": 318, "symmetry": "Au (∥ b)", "relative_intensity": 18, "raman_active": false, "kinetic_energy": "O 46%, Ti 43%"}, {"frequency_cm-1": 320, "symmetry": "Bu (⊥ b)", "relative_intensity": 32, "raman_active": false, "kinetic_energy": "Ti 52%, O 42%", "motion": "stretches Ti–O"}, {"frequency_cm-1": 341, "symmetry": "Ag", "relative_intensity": null, "raman_active": true, "kinetic_energy": "O 94%", "motion": "bends P₂O₇ groups"}, {"frequency_cm-1": 344, "symmetry": "Au (∥ b)", "relative_intensity": 2, "raman_active": false, "kinetic_energy": "O 57%, Ti 38%"}, {"frequency_cm-1": 351, "symmetry": "Bg", "relative_intensity": null, "raman_active": true, "kinetic_energy": "O 75%, Ti 16%", "motion": "bends P₂O₇ groups"}, {"frequency_cm-1": 355, "symmetry": "Bu (⊥ b)", "relative_intensity": 12, "raman_active": false, "kinetic_energy": "O 66%, Ti 29%", "motion": "bends P₂O₇ groups"}, {"frequency_cm-1": 364, "symmetry": "Bu (⊥ b)", "relative_intensity": 5, "raman_active": false, "kinetic_energy": "O 80%", "motion": "bends P₂O₇ groups"}, {"frequency_cm-1": 367, "symmetry": "Au (∥ b)", "relative_intensity": 0, "raman_active": false, "kinetic_energy": "O 72%, Ti 26%", "motion": "bends P₂O₇ groups"}, {"frequency_cm-1": 376, "symmetry": "Au (∥ b)", "relative_intensity": 4, "raman_active": false, "kinetic_energy": "O 73%, Ti 19%", "motion": "bends P₂O₇ groups"}, {"frequency_cm-1": 377, "symmetry": "Bg", "relative_intensity": null, "raman_active": true, "kinetic_energy": "O 86%", "motion": "bends P₂O₇ groups"}, {"frequency_cm-1": 390, "symmetry": "Ag", "relative_intensity": null, "raman_active": true, "kinetic_energy": "O 79%, P 20%", "motion": "bends P₂O₇ groups"}, {"frequency_cm-1": 395, "symmetry": "Bg", "relative_intensity": null, "raman_active": true, "kinetic_energy": "O 87%", "motion": "bends P₂O₇ groups"}, {"frequency_cm-1": 404, "symmetry": "Ag", "relative_intensity": null, "raman_active": true, "kinetic_energy": "O 91%", "motion": "bends P₂O₇ groups"}, {"frequency_cm-1": 410, "symmetry": "Au (∥ b)", "relative_intensity": 0, "raman_active": false, "kinetic_energy": "O 85%", "motion": "bends P₂O₇ groups"}, {"frequency_cm-1": 412, "symmetry": "Bg", "relative_intensity": null, "raman_active": true, "kinetic_energy": "O 92%", "motion": "bends P₂O₇ groups"}, {"frequency_cm-1": 416, "symmetry": "Bu (⊥ b)", "relative_intensity": 3, "raman_active": false, "kinetic_energy": "O 94%", "motion": "bends P₂O₇ groups"}, {"frequency_cm-1": 423, "symmetry": "Ag", "relative_intensity": null, "raman_active": true, "kinetic_energy": "O 97%", "motion": "bends P₂O₇ groups"}, {"frequency_cm-1": 423, "symmetry": "Bu (⊥ b)", "relative_intensity": 7, "raman_active": false, "kinetic_energy": "O 67%, Ti 28%", "motion": "bends P₂O₇ groups"}, {"frequency_cm-1": 424, "symmetry": "Au (∥ b)", "relative_intensity": 0, "raman_active": false, "kinetic_energy": "O 88%", "motion": "bends P₂O₇ groups"}, {"frequency_cm-1": 486, "symmetry": "Bu (⊥ b)", "relative_intensity": 7, "raman_active": false, "kinetic_energy": "O 79%", "motion": "bends P₂O₇ groups"}, {"frequency_cm-1": 490, "symmetry": "Bg", "relative_intensity": null, "raman_active": true, "kinetic_energy": "O 77%", "motion": "bends P₂O₇ groups"}, {"frequency_cm-1": 492, "symmetry": "Bg", "relative_intensity": null, "raman_active": true, "kinetic_energy": "O 74%, P 26%", "motion": "bends P₂O₇ groups"}, {"frequency_cm-1": 499, "symmetry": "Ag", "relative_intensity": null, "raman_active": true, "kinetic_energy": "O 84%, P 16%", "motion": "bends P₂O₇ groups"}, {"frequency_cm-1": 505, "symmetry": "Bu (⊥ b)", "relative_intensity": 6, "raman_active": false, "kinetic_energy": "O 62%, P 30%", "motion": "bends P₂O₇ groups"}, {"frequency_cm-1": 506, "symmetry": "Au (∥ b)", "relative_intensity": 4, "raman_active": false, "kinetic_energy": "O 79%, P 15%", "motion": "bends P₂O₇ groups"}, {"frequency_cm-1": 509, "symmetry": "Ag", "relative_intensity": null, "raman_active": true, "kinetic_energy": "O 77%, P 23%", "motion": "bends P₂O₇ groups"}, {"frequency_cm-1": 521, "symmetry": "Au (∥ b)", "relative_intensity": 0, "raman_active": false, "kinetic_energy": "O 67%, P 24%", "motion": "bends P₂O₇ groups"}, {"frequency_cm-1": 531, "symmetry": "Ag", "relative_intensity": null, "raman_active": true, "kinetic_energy": "O 68%, P 31%", "motion": "bends P₂O₇ groups"}, {"frequency_cm-1": 533, "symmetry": "Bu (⊥ b)", "relative_intensity": 16, "raman_active": false, "kinetic_energy": "O 64%, P 30%", "motion": "bends P₂O₇ groups"}, {"frequency_cm-1": 535, "symmetry": "Bg", "relative_intensity": null, "raman_active": true, "kinetic_energy": "O 67%, P 30%", "motion": "bends P₂O₇ groups"}, {"frequency_cm-1": 540, "symmetry": "Au (∥ b)", "relative_intensity": 6, "raman_active": false, "kinetic_energy": "O 66%, P 31%", "motion": "bends P₂O₇ groups"}, {"frequency_cm-1": 568, "symmetry": "Ag", "relative_intensity": null, "raman_active": true, "kinetic_energy": "O 64%, P 36%", "motion": "bends P₂O₇ groups"}, {"frequency_cm-1": 580, "symmetry": "Bg", "relative_intensity": null, "raman_active": true, "kinetic_energy": "O 62%, P 35%", "motion": "bends P₂O₇ groups"}, {"frequency_cm-1": 581, "symmetry": "Au (∥ b)", "relative_intensity": 6, "raman_active": false, "kinetic_energy": "O 75%, P 25%", "motion": "bends P₂O₇ groups"}, {"frequency_cm-1": 584, "symmetry": "Bu (⊥ b)", "relative_intensity": 3, "raman_active": false, "kinetic_energy": "O 67%, P 26%", "motion": "bends P₂O₇ groups"}, {"frequency_cm-1": 587, "symmetry": "Bu (⊥ b)", "relative_intensity": 0, "raman_active": false, "kinetic_energy": "O 64%, P 27%", "motion": "bends P₂O₇ groups"}, {"frequency_cm-1": 587, "symmetry": "Bg", "relative_intensity": null, "raman_active": true, "kinetic_energy": "O 72%, P 24%", "motion": "bends P₂O₇ groups"}, {"frequency_cm-1": 604, "symmetry": "Au (∥ b)", "relative_intensity": 4, "raman_active": false, "kinetic_energy": "O 64%, P 26%", "motion": "bends P₂O₇ groups"}, {"frequency_cm-1": 604, "symmetry": "Ag", "relative_intensity": null, "raman_active": true, "kinetic_energy": "O 79%, P 19%", "motion": "bends P₂O₇ groups"}, {"frequency_cm-1": 605, "symmetry": "Bg", "relative_intensity": null, "raman_active": true, "kinetic_energy": "O 69%, P 29%", "motion": "bends P₂O₇ groups"}, {"frequency_cm-1": 620, "symmetry": "Ag", "relative_intensity": null, "raman_active": true, "kinetic_energy": "O 71%, P 25%", "motion": "bends P₂O₇ groups"}, {"frequency_cm-1": 621, "symmetry": "Bu (⊥ b)", "relative_intensity": 6, "raman_active": false, "kinetic_energy": "O 64%, P 30%", "motion": "bends P₂O₇ groups"}, {"frequency_cm-1": 623, "symmetry": "Au (∥ b)", "relative_intensity": 0, "raman_active": false, "kinetic_energy": "O 66%, P 29%", "motion": "bends P₂O₇ groups"}, {"frequency_cm-1": 750, "symmetry": "Au (∥ b)", "relative_intensity": 7, "raman_active": false, "kinetic_energy": "P 51%, O 47%", "motion": "stretches P–O symmetrically"}, {"frequency_cm-1": 751, "symmetry": "Ag", "relative_intensity": null, "raman_active": true, "kinetic_energy": "P 52%, O 48%", "motion": "stretches P–O symmetrically"}, {"frequency_cm-1": 759, "symmetry": "Bu (⊥ b)", "relative_intensity": 0, "raman_active": false, "kinetic_energy": "P 50%, O 49%", "motion": "stretches P–O symmetrically"}, {"frequency_cm-1": 768, "symmetry": "Bg", "relative_intensity": null, "raman_active": true, "kinetic_energy": "O 53%, P 46%", "motion": "stretches P–O symmetrically"}, {"frequency_cm-1": 928, "symmetry": "Bu (⊥ b)", "relative_intensity": 64, "raman_active": false, "kinetic_energy": "O 78%, P 22%", "motion": "stretches P–O"}, {"frequency_cm-1": 934, "symmetry": "Bg", "relative_intensity": null, "raman_active": true, "kinetic_energy": "O 78%, P 22%", "motion": "stretches P–O"}, {"frequency_cm-1": 938, "symmetry": "Au (∥ b)", "relative_intensity": 10, "raman_active": false, "kinetic_energy": "O 77%, P 23%", "motion": "stretches P–O"}, {"frequency_cm-1": 939, "symmetry": "Ag", "relative_intensity": null, "raman_active": true, "kinetic_energy": "O 79%, P 21%", "motion": "stretches P–O antisymmetrically"}, {"frequency_cm-1": 1017, "symmetry": "Bg", "relative_intensity": null, "raman_active": true, "kinetic_energy": "O 78%, P 22%", "motion": "stretches P–O"}, {"frequency_cm-1": 1023, "symmetry": "Bu (⊥ b)", "relative_intensity": 3, "raman_active": false, "kinetic_energy": "O 87%", "motion": "stretches P–O"}, {"frequency_cm-1": 1025, "symmetry": "Ag", "relative_intensity": null, "raman_active": true, "kinetic_energy": "O 91%", "motion": "stretches P–O"}, {"frequency_cm-1": 1027, "symmetry": "Au (∥ b)", "relative_intensity": 12, "raman_active": false, "kinetic_energy": "O 92%", "motion": "stretches P–O"}, {"frequency_cm-1": 1045, "symmetry": "Bg", "relative_intensity": null, "raman_active": true, "kinetic_energy": "O 76%, P 24%", "motion": "stretches P–O"}, {"frequency_cm-1": 1054, "symmetry": "Bu (⊥ b)", "relative_intensity": 38, "raman_active": false, "kinetic_energy": "O 73%, P 26%", "motion": "stretches P–O"}, {"frequency_cm-1": 1062, "symmetry": "Au (∥ b)", "relative_intensity": 13, "raman_active": false, "kinetic_energy": "O 80%, P 20%", "motion": "stretches P–O"}, {"frequency_cm-1": 1062, "symmetry": "Ag", "relative_intensity": null, "raman_active": true, "kinetic_energy": "O 69%, P 31%", "motion": "stretches P–O"}, {"frequency_cm-1": 1071, "symmetry": "Bg", "relative_intensity": null, "raman_active": true, "kinetic_energy": "O 76%, P 24%", "motion": "stretches P–O"}, {"frequency_cm-1": 1081, "symmetry": "Bu (⊥ b)", "relative_intensity": 6, "raman_active": false, "kinetic_energy": "O 64%, P 36%", "motion": "stretches P–O antisymmetrically"}, {"frequency_cm-1": 1082, "symmetry": "Ag", "relative_intensity": null, "raman_active": true, "kinetic_energy": "O 66%, P 34%", "motion": "stretches P–O antisymmetrically"}, {"frequency_cm-1": 1091, "symmetry": "Au (∥ b)", "relative_intensity": 6, "raman_active": false, "kinetic_energy": "O 62%, P 38%", "motion": "stretches P–O antisymmetrically"}, {"frequency_cm-1": 1093, "symmetry": "Bu (⊥ b)", "relative_intensity": 100, "raman_active": false, "kinetic_energy": "O 63%, P 37%", "motion": "stretches P–O antisymmetrically"}, {"frequency_cm-1": 1098, "symmetry": "Bg", "relative_intensity": null, "raman_active": true, "kinetic_energy": "O 61%, P 39%", "motion": "stretches P–O antisymmetrically"}, {"frequency_cm-1": 1107, "symmetry": "Bu (⊥ b)", "relative_intensity": 25, "raman_active": false, "kinetic_energy": "O 63%, P 36%", "motion": "stretches P–O antisymmetrically"}, {"frequency_cm-1": 1114, "symmetry": "Ag", "relative_intensity": null, "raman_active": true, "kinetic_energy": "O 71%, P 29%", "motion": "stretches P–O"}, {"frequency_cm-1": 1115, "symmetry": "Au (∥ b)", "relative_intensity": 61, "raman_active": false, "kinetic_energy": "O 59%, P 41%", "motion": "stretches P–O antisymmetrically"}, {"frequency_cm-1": 1116, "symmetry": "Ag", "relative_intensity": null, "raman_active": true, "kinetic_energy": "O 59%, P 41%", "motion": "stretches P–O antisymmetrically"}, {"frequency_cm-1": 1122, "symmetry": "Bu (⊥ b)", "relative_intensity": 33, "raman_active": false, "kinetic_energy": "O 59%, P 40%", "motion": "stretches P–O antisymmetrically"}, {"frequency_cm-1": 1128, "symmetry": "Bg", "relative_intensity": null, "raman_active": true, "kinetic_energy": "O 60%, P 39%", "motion": "stretches P–O antisymmetrically"}, {"frequency_cm-1": 1130, "symmetry": "Au (∥ b)", "relative_intensity": 0, "raman_active": false, "kinetic_energy": "O 61%, P 39%", "motion": "stretches P–O antisymmetrically"}, {"frequency_cm-1": 1206, "symmetry": "Au (∥ b)", "relative_intensity": 0, "raman_active": false, "kinetic_energy": "O 61%, P 38%", "motion": "stretches P–O antisymmetrically"}, {"frequency_cm-1": 1224, "symmetry": "Ag", "relative_intensity": null, "raman_active": true, "kinetic_energy": "O 62%, P 38%", "motion": "stretches P–O antisymmetrically"}, {"frequency_cm-1": 1242, "symmetry": "Bg", "relative_intensity": null, "raman_active": true, "kinetic_energy": "O 63%, P 37%", "motion": "stretches P–O antisymmetrically"}]}, "structure": {"cell": {"a": 10.691, "b": 10.623, "c": 9.864, "beta": 102.65}, "sites": [["Ba", "4c", 0.25, 0.25, 0], ["Ti", "4a", 0, 0, 0], ["Ti", "4e", 0, 0.4472, 0.25], ["P", "8f", 0.0578, 0.3128, 0.5596], ["P", "8f", 0.2211, 0.0445, 0.2979], ["O", "8f", 0.0187, 0.179, 0.5825], ["O", "8f", 0.0356, 0.403, 0.8929], ["O", "8f", 0.0687, 0.3365, 0.4114], ["O", "8f", 0.1471, 0.0174, 0.4091], ["O", "8f", 0.1366, 0.0811, 0.1594], ["O", "8f", 0.1839, 0.4389, 0.2056], ["O", "8f", 0.1963, 0.3287, 0.6605]], "relaxed_in": "r²SCAN+U (U = 1.4 eV on Ti)", "starting_structure": "a calculated one from the Materials Project"}, "ground_state": {"method": "r²SCAN+U", "program": "dft", "energy_above_hull_meV_per_atom": 8, "magnetic_order": "ferromagnetic", "kind_of_order_is_decided_in_this_method": false}, "notes_on_the_results": {"notes": ["The Born charges, as means over directions and each element's atoms, are 2.72 for Ba, 3.98 for Ti, 3.84 for P and −1.86 for O. A line's dipole needn't follow from the mean Born charges, since their principal values run from 3.36 to 4.91 for Ti and from −3.85 to −1.00 for O.", "The remaining notes are on the crystal's structure and ground state.", "The magnetic order is undecided, since the lowest states are too close to rank with confidence.", "The gap depends on the order: in r²SCAN+U and on the same k-points, another state, with a net moment of 1.0 μB per formula unit, has a gap that is 0.05 eV wider."]}, "run_times": {"this_property": ["r²SCAN+U finite-difference Γ-point phonons with their ground state (42 atoms, 32 k-points, spin-polarised): 2.3 h on 16 vCPUs (AMD EPYC).", "r²SCAN+U single point with Berry-phase polarisation, 65 runs (42 atoms, 48 k-points, spin-polarised): 3.5 to 7.4 min each on 16 vCPUs (AMD EPYC), summing to 6.2 h.", "HSE06 single point (42 atoms, 12 k-points, spin-polarised): 11 min on 16 vCPUs (AMD EPYC).", "HSE06 DFPT permittivity and Born charges with their ground state (42 atoms, 12 k-points, spin-polarised): 40 min on 32 vCPUs (AMD EPYC).", "Together these used 160 vCPU-hours."]}}